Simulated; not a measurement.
{"formula": "KC2N2I", "space_group": "C2/m", "property": "relaxed structure and formation energy", "method": {"name": "r²SCAN+rVV10", "program": "dft"}, "notes": ["A learned potential took the relaxation's first steps, and DFT finished it. No distortion of lower symmetry was looked for, except any that an order of spins or orbitals brings, so the crystal may be unstable against one.", "The values with spin–orbit coupling rest on a further run, with no atom moved. All the others leave it out.", "The hull is built from a list of measured and predicted phases of these elements, in the same method. Most of those were relaxed by a learned potential and then loosely by DFT, which in a few left the potential's cell as it was.", "Our list of phases has no other structure of this formula, so none was compared.", "The gap in r²SCAN+rVV10 is typically 20 to 30% too narrow, by our tests.", "With spin–orbit coupling a gap in r²SCAN+rVV10 is usually too narrow, so it needn't be nearer the real one than the gap without."], "structure": {"cell": {"a": 7.169, "b": 4.449, "c": 8.947, "beta": 95.71}, "sites": [["K", "2a", 0, 0, 0], ["C", "4i", 0.3805, 0, 0.7259], ["N", "4i", 0.3213, 0, 0.8424], ["I", "2d", 0, 0.5, 0.5]], "relaxed_in": "r²SCAN+rVV10", "before_relaxation": {"source": "a calculated one from the Materials Project", "space_group": "C2/m", "cell": {"a": 7.557, "b": 4.631, "c": 9.163, "beta": 91.42}, "sites": [["K", "2a", 0, 0, 0], ["C", "4i", 0.3833, 0, 0.727], ["N", "4i", 0.3279, 0, 0.8458], ["I", "2d", 0, 0.5, 0.5]]}}, "values": {"formation_energy_eV_per_atom": 0.059, "energy_above_hull_meV_per_atom": 639, "cohesive_energy_eV_per_atom": 4.51, "band_gap_eV": 4.59, "gap_is_direct": false, "least_direct_gap_eV": 4.91, "density_g_per_cm3": 2.55, "volume_Å3_per_atom": 23.66, "magnetic_order": "none", "formation_energy_with_spin_orbit_eV_per_atom": 0.061, "band_gap_with_spin_orbit_eV": 4.34, "least_direct_gap_with_spin_orbit_eV": 4.66, "dimensions_of_bonding": 3, "is_polar": false, "nearest_neighbours_Å": {"C–N": 1.16, "C–I": 2.27, "K–N": 2.82}, "neighbours": {"K": "6 N (2 at 2.82 and 4 at 2.87 Å) [KN₆ octahedron, angles 78 to 102°]", "C": "1 N at 1.16 Å and 1 I at 2.27 Å (N–C–I 179°)", "N": "1 C at 1.16 Å and 3 K (1 at 2.82 and 2 at 2.87 Å)", "I": "2 C at 2.27 Å (180° apart)"}, "lowest_mixture_of_other_formulas": [{"formula": "N2", "space_group": "P4_2/mnm", "share_of_atoms": 0.333, "formation_energy_eV_per_atom": -0.047, "structure_is_from": "the Materials Project"}, {"formula": "KI", "space_group": "Fm-3m", "share_of_atoms": 0.333, "formation_energy_eV_per_atom": -1.693, "structure_is_from": "the Materials Project"}, {"formula": "C", "share_of_atoms": 0.333}], "energy_above_that_mixture_meV_per_atom": 639}, "notes_on_the_results": {"notes": ["The formation energy is relative to bcc K, graphite, N₂ molecules and solid I₂.", "No moments survive from a start with parallel spins.", "The band gap is indirect, from Γ to the zone-boundary point k = (0.5, 0.5, −0.5). The least direct gap lies at Γ. Here k is in the reciprocal axes of the conventional cell."], "on_the_method": {"known_error": "On compounds with a large volume per atom in our tests, it missed measured formation enthalpies by 0.06 eV per atom and volumes by 1.7% on average. Its competing phases and elements may have used any of our builds. Put on one zero, their energies agreed within 0.13 meV per atom in nine of ten, but about one magnetic run in fifty ended in another state."}}, "run_times": {"relaxation_and_ground_state": ["r²SCAN+rVV10 single point, 3 runs (6 atoms): from 5 s (50 k-points) to 9 s (300 k-points) on 4 vCPUs (Intel Xeon), summing to 23 s.", "r²SCAN+rVV10 relaxation (6 atoms, 60 k-points, 7 steps): 16 s on 4 vCPUs (Intel Xeon).", "r²SCAN+rVV10 single point with band energies, 3 runs (6 atoms, 72 k-points): from 7 s (bands at 27 k-points) to 12 s (bands at 131 k-points) on 4 vCPUs (Intel Xeon), summing to 27 s.", "r²SCAN+rVV10+SOC single point with band energies, 2 runs (6 atoms, 50 k-points): 6 s (bands at 11 k-points) and 10 s (with a search for the band edges over many further k-points) on 16 vCPUs (Intel Xeon).", "Together these used 8.7 vCPU-minutes."]}}